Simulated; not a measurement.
{"formula": "TiSnO4", "space_group": "I4_1md", "property": "Mössbauer parameters", "of": {"nucleus": "119Sn"}, "method": {"name": "r²SCAN", "program": "dft", "known_error": "In our tests its isomer shifts missed 27 measured ones by 0.12 mm/s on average, and its splittings were typically a quarter off, and too large for tin(II)."}, "notes": ["The parameters are for atoms at rest. Velocities are for the γ ray of 23.87 keV. The splitting has the sign of eQVzz, for the excited level's tabulated quadrupole moment Q of −132 mb (Stone, IAEA, INDC(NDS)-0833, 2021).", "The isomer shift is against CaSnO₃ or SnO₂, from the density at the nucleus by a straight line that is fitted to the measured shifts of 27 sites. How well it ranks similar crystals hasn't been tested.", "Spin–orbit coupling is left out, which can move the gradients at and beside Sn. In our tests it moved some heavy elements' by next to nothing, and Bi's in Bi₂Se₃ by over half.", "The remaining notes are on the crystal's structure and ground state.", "The gap in r²SCAN is typically 20 to 30% too narrow, by our tests."], "structure": {"cell": {"a": 6.618, "c": 6.177}, "sites": [["Ti", "4a", 0, 0, 0], ["Sn", "4a", 0, 0, 0.4978], ["O", "8b", 0, 0.1932, 0.7589], ["O", "8b", 0, 0.1965, 0.2363]], "relaxed_in": "r²SCAN", "starting_structure": "a calculated one from the Alexandria database"}, "values": {"sites": {"Sn": {"isomer_shift_mm_per_s": 0.04, "quadrupole_splitting_mm_per_s": -0.49, "Vzz_1e21_V_per_m2": 5.92, "asymmetry": 0.18, "Vzz_axis": "at right angles to c"}}}, "ground_state": {"method": "r²SCAN", "program": "dft", "energy_above_hull_meV_per_atom": 49, "magnetic_order": "none"}, "notes_on_the_results": {"notes": ["By Löwdin's projections, Sn's valence shell holds 0.80 s and 1.45 p electrons, of which the p orbital along the axis of Vzz holds 0.47 electrons, and the two across it 0.49 each on average. These counts move charge from anions to cations, so they compare only between sites with like neighbours, and to about 0.03 electron. In our tests an imbalance of under 0.2 electron followed the gradient poorly. In a few test crystals an s electron was worth about +3.6 mm/s of shift, and a p electron −0.4.", "The remaining notes are on the crystal's structure and ground state.", "Another structure of this formula, one from the Materials Project in space group Cmmm, lies 24 meV per atom below the crystal."]}, "run_times": {"this_property": ["r²SCAN single point with electric field gradients (12 atoms, 256 k-points): 9 s on 4 vCPUs (AMD EPYC).", "r²SCAN single point (12 atoms, 256 k-points): 9 s on 4 vCPUs (AMD EPYC).", "Together these used 72 vCPU-seconds."]}}